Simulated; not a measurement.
{"formula": "Y6Ga2Bi", "space_group": "Immm", "property": "relaxed structure and formation energy", "method": {"name": "r²SCAN", "program": "dft", "known_error": "On alloys and other crystals with few anions or none in our tests, it missed measured formation enthalpies by 0.05 eV per atom and volumes by 1.5% on average. Its competing phases and elements may have used any of our builds. Put on one zero, their energies agreed within 0.13 meV per atom in nine of ten, but about one magnetic run in fifty ended in another state."}, "notes": ["A learned potential took the relaxation's first steps, and DFT finished it. No distortion of lower symmetry was looked for, except any that an order of spins or orbitals brings, so the crystal may be unstable against one.", "The values with spin–orbit coupling rest on a further run, with no atom moved and the spins started along c. All the others leave it out.", "The hull is built from a list of measured and predicted phases of these elements, in the same method. Most of those were relaxed by a learned potential and then loosely by DFT, which in a few left the potential's cell as it was.", "In our tests the cohesive energies of 22 transition metals missed by 0.4 eV per atom on average, and a compound carries its elements' errors in proportion.", "Without spin–orbit coupling, which lowers free atoms of Tl, Pb, Bi and Po, the cohesive energy is too high.", "The states at the Fermi level are averaged over about 0.1 eV.", "A label such as Y1 counts that element's sites, in the structure's order.", "The formation energy is relative to hcp Y (ferromagnetic in r²SCAN, unlike the real metal; the moments lower that metal by about 40 meV per Y atom), α-Ga and rhombohedral Bi.", "Our list of phases has no other structure of this formula, so none was compared.", "r²SCAN can give a metal moments that are too large, or that the real one lacks, and can choose the wrong order."], "structure": {"cell": {"a": 9.785, "b": 9.552, "c": 10.798}, "sites": [["Y", "8l", 0, 0.1968, 0.176], ["Y", "8m", 0.2978, 0, 0.237], ["Y", "8n", 0.3137, 0.2843, 0], ["Ga", "4e", 0.1395, 0, 0], ["Ga", "4i", 0, 0, 0.3815], ["Bi", "2b", 0, 0.5, 0.5], ["Bi", "2d", 0.5, 0, 0.5]], "relaxed_in": "r²SCAN", "before_relaxation": {"source": "a calculated one from the Alexandria database", "space_group": "Immm", "cell": {"a": 9.676, "b": 9.696, "c": 10.78}, "sites": [["Y", "8l", 0, 0.1983, 0.1795], ["Y", "8m", 0.2946, 0, 0.2399], ["Y", "8n", 0.3156, 0.2798, 0], ["Ga", "4e", 0.1424, 0, 0], ["Ga", "4i", 0, 0, 0.3814], ["Bi", "2b", 0, 0.5, 0.5], ["Bi", "2d", 0.5, 0, 0.5]]}}, "values": {"formation_energy_eV_per_atom": -0.572, "energy_above_hull_meV_per_atom": 63, "cohesive_energy_eV_per_atom": 4.2, "band_gap_eV": 0.0, "states_at_fermi_level_per_eV_per_atom": 0.62, "unenhanced_sommerfeld_coefficient_mJ_per_K2_per_mol_of_atoms": 1.45, "density_g_per_cm3": 5.8, "volume_Å3_per_atom": 28.04, "magnetic_order": "antiferromagnetic", "kind_of_order_is_decided_in_this_method": true, "net_moment_μB_per_formula_unit": 0.0, "formation_energy_with_spin_orbit_eV_per_atom": -0.562, "band_gap_with_spin_orbit_eV": 0.0, "states_at_fermi_level_with_spin_orbit_per_eV_per_atom": 0.6, "dimensions_of_bonding": 3, "is_polar": false, "nearest_neighbours_Å": {"Ga–Ga": 2.56, "Y–Ga": 2.91, "Y–Bi": 3.23}, "neighbours": {"Y1": "3 Ga (1 at 2.91 and 2 at 3.00 Å), 1 Bi at 3.46 Å and 8 Y at 3.53 to 3.80 Å", "Y2": "2 Ga at 2.99 and 3.31 Å, 2 Bi at 3.23 and 3.46 Å and 8 Y at 3.53 to 3.73 Å", "Y3": "3 Ga (2 at 3.03 and 1 at 3.21 Å), 2 Bi at 3.27 and 3.70 Å and 7 Y at 3.65 to 3.73 Å", "Ga1": "1 Ga at 2.73 Å, 8 Y (2 at 2.99, 4 at 3.00 and 2 at 3.21 Å) and 1 Bi at 3.53 Å", "Ga2": "1 Ga at 2.56 Å and 8 Y (2 at 2.91, 4 at 3.03 and 2 at 3.31 Å)", "Bi1": "8 Y (4 at 3.23 and 4 at 3.27 Å) and 2 Ga at 3.53 Å", "Bi2": "12 Y (8 at 3.46 and 4 at 3.70 Å) [icosahedron]"}, "lowest_mixture_of_other_formulas": [{"formula": "Y5GaBi2", "space_group": "Pnma", "share_of_atoms": 0.444, "formation_energy_eV_per_atom": -0.817, "structure_is_by_analogy": true}, {"formula": "Y3Ga2", "space_group": "I4/mcm", "share_of_atoms": 0.417, "formation_energy_eV_per_atom": -0.653, "structure_is_from": "the Materials Project"}, {"formula": "Y", "share_of_atoms": 0.139}], "energy_above_that_mixture_meV_per_atom": 63}, "run_times": {"relaxation_and_ground_state": ["The learned potential PET-MAD, first guess at the structure, which DFT may not use (18 atoms): 11 s on 4 vCPUs (AMD EPYC).", "r²SCAN single point, 2 runs (18 atoms): 42 s (96 k-points, light settings) and 79 s (3×3×3 k-mesh, spin-polarised) on 4 vCPUs (Intel Xeon).", "r²SCAN single point, 20 runs (spin-polarised): from 29 s (18 atoms, 96 k-points, light settings) to 7.1 min (36 atoms, 48 k-points, light settings) on 16 vCPUs (Intel Xeon), summing to 47 min.", "r²SCAN relaxation, 2 runs (spin-polarised): 1.8 min (18 atoms, 96 k-points, 5 steps) and 2.0 min (36 atoms, 54 k-points, 4 steps) on 16 vCPUs (Intel Xeon).", "r²SCAN single point with band energies (36 atoms, 96 k-points, bands at 72 k-points, spin-polarised): 4.6 min on 16 vCPUs (Intel Xeon).", "r²SCAN single point with density of states (36 atoms, 3×3×3 k-mesh, 6×6×6 k-mesh for the density of states, spin-polarised): 1.8 min on 16 vCPUs (Intel Xeon).", "r²SCAN+SOC single point with density of states (36 atoms, 3×3×3 k-mesh, 6×6×6 k-mesh for the density of states): 7.6 min on 16 vCPUs (Intel Xeon).", "Together these used 17 vCPU-hours."]}}